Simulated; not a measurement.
{"material": "amorphous Ti₀.₆Ga₀.₄O₁.₃₁N₀.₃₃ on GaN", "family": "amorphous insulators on GaN and silicon carbide", "design": {"channel": "GaN", "host": "Ti", "guest": "Ga", "share": 0.4, "nitrogen": 0.2}, "what": "one cell of amorphous Ti₀.₆Ga₀.₄O₁.₃₁N₀.₃₃", "formula": "Ga17Ti26N15O55", "method": "Quenched from the melt with the learned potential PET-MAD, which also gave the vibrations, and relaxed with its cell in r²SCAN (our DFT code). The gap with vibrations is from one snapshot, so its difference from the gap at rest is noisy. A gap is at Γ. It passes over one filled level for every 20 anions, and up to as many empty ones that are spread over fewer than ten atoms. The optical permittivity is from r²SCAN in VASP.", "check_against_measurements": {"summary": "Barriers for holes were compared with 18 photoemission values from three groups, mostly of simple oxides on GaN. A change of insulator within one group's values was 0.63 eV off, against 1.03 eV for predicting no change, but among the metal oxides alone it was hardly better than predicting no change. Barriers for electrons failed the same check (1.6 eV off, no better than no change), and oxynitrides, the interface's own dipole and the other properties are unchecked.", "properties": {"barrier for holes": {"bar": "missed, with an error in a change of 0.63 eV, where 0.5 was allowed and predicting no change gives 1.03", "least_change_taken_as_resolved": "0.65 eV"}}, "failed": {"barrier for electrons": "an error in a change of 1.63 eV, against a bar of 0.50 and 1.60 for predicting no change"}}, "known_limit": "Against 12 measured cases on GaN and SiC, ten of this method's conduction edges were within about 0.8 eV, as often high as low. MgO's was about 3 eV too low, and that of an oxide of Al and Ti 1.5 eV too high. So a change in the barrier for electrons between insulators was no better than predicting none.", "caveats": ["By our own rule, a cell is partly crystallised if its cations' strongest Bragg peak is over half a perfect crystal's. Glassy ones have 0.15 to 0.4 of it, and some lie between.", "The hybrid's gaps of these glasses can miss those of real films by about 2 eV either way. Silica's is 9.9 eV against a measured 8.9 (Afanas'ev and Stesmans, 2000), and MgO's barriers on GaN are 2.3 eV for holes and 0.1 for electrons, against a measured 1.2 and 2.8 (Supardan and colleagues, 2019)."], "quench_ps": 14.7, "partly_crystallised": false, "density_g_cm3": 4.119, "optical_permittivity_zz": 4.909, "gap_ev": {"r2scan": 2.764, "hse06": 3.841, "dielectric_dependent_pbe0": 4.19, "dielectric_dependent_pbe0_with_vibrations": 4.007}, "cations": {"Ga": {"anions_around": 4.353, "median_bond_angstrom": 1.897}, "Ti": {"anions_around": 5.308, "median_bond_angstrom": 1.942}}, "largest_force_left_ev_angstrom": 0.043, "structure_from_learned_potential": {"lattice_angstrom": [[11.226, 0.0, 0.0], [0.0, 11.226, 0.0], [0.0, 0.0, 11.226]], "sites_fractional": [["O", 0.5709, 0.4581, 0.9121], ["O", 0.7779, 0.6632, 0.3307], ["O", 0.3568, 0.341, 0.9495], ["O", 0.6659, 0.6357, 0.6867], ["Ti", 0.5259, 0.9807, 0.7773], ["Ti", 0.6708, 0.7989, 0.3543], ["Ga", 0.377, 0.1057, 0.5342], ["Ti", 0.7314, 0.36, 0.5079], ["O", 0.453, 0.4916, 0.138], ["O", 0.7577, 0.1594, 0.2365], ["N", 0.9365, 0.4633, 0.2054], ["Ti", 0.8509, 0.3076, 0.1733], ["O", 0.0745, 0.8584, 0.597], ["N", 0.6724, 0.5997, 0.0808], ["O", 0.3931, 0.2779, 0.2422], ["Ti", 0.0344, 0.1798, 0.7819], ["Ga", 0.068, 0.4837, 0.4539], ["O", 0.8321, 0.0006, 0.0203], ["O", 0.0106, 0.7827, 0.922], ["Ga", 0.4094, 0.4941, 0.8796], ["O", 0.5258, 0.849, 0.469], ["Ga", 0.8697, 0.6583, 0.4773], ["O", 0.6665, 0.0342, 0.8411], ["Ti", 0.8234, 0.0226, 0.8575], ["O", 0.8804, 0.9693, 0.2593], ["O", 0.0051, 0.0602, 0.4261], ["Ga", 0.9047, 0.5203, 0.6931], ["O", 0.2988, 0.6068, 0.9378], ["O", 0.464, 0.0784, 0.1112], ["O", 0.5159, 0.0627, 0.6182], ["O", 0.1284, 0.6714, 0.7695], ["N", 0.6476, 0.8718, 0.1499], ["O", 0.8652, 0.7387, 0.1251], ["Ga", 0.4045, 0.8057, 0.365], ["O", 0.0824, 0.0352, 0.835], ["N", 0.4003, 0.2722, 0.558], ["N", 0.054, 0.5184, 0.9728], ["O", 0.6316, 0.278, 0.41], ["O", 0.4479, 0.11, 0.3855], ["Ti", 0.7596, 0.0119, 0.1667], ["Ti", 0.3313, 0.4382, 0.236], ["Ti", 0.4987, 0.2806, 0.6951], ["O", 0.5729, 0.2632, 0.0327], ["Ti", 0.1406, 0.6592, 0.932], ["O", 0.2696, 0.1291, 0.9937], ["O", 0.2518, 0.7835, 0.4149], ["O", 0.8743, 0.1617, 0.798], ["O", 0.4076, 0.8487, 0.739], ["Ti", 0.9493, 0.4065, 0.9077], ["O", 0.0264, 0.6381, 0.4074], ["Ti", 0.4456, 0.1947, 0.9794], ["Ga", 0.6073, 0.4205, 0.0725], ["Ti", 0.0822, 0.5151, 0.1442], ["O", 0.6489, 0.3205, 0.6475], ["N", 0.7262, 0.7468, 0.877], ["O", 0.2542, 0.0094, 0.5283], ["O", 0.2154, 0.5546, 0.2762], ["Ti", 0.1384, 0.9212, 0.4688], ["Ga", 0.1429, 0.7122, 0.303], ["O", 0.7104, 0.4014, 0.2019], ["Ti", 0.3431, 0.4585, 0.5649], ["Ti", 0.4737, 0.2821, 0.3907], ["O", 0.3919, 0.9139, 0.2409], ["Ga", 0.7259, 0.7608, 0.0411], ["O", 0.8922, 0.4821, 0.5272], ["N", 0.485, 0.6513, 0.8214], ["O", 0.8588, 0.245, 0.4531], ["Ti", 0.5074, 0.7216, 0.6766], ["O", 0.8525, 0.319, 0.0159], ["N", 0.5241, 0.6906, 0.3142], ["N", 0.1892, 0.3705, 0.1451], ["Ti", 0.0559, 0.0343, 0.2414], ["Ga", 0.209, 0.2861, 0.0029], ["O", 0.9869, 0.3905, 0.7476], ["O", 0.1963, 0.503, 0.5653], ["Ga", 0.1785, 0.9948, 0.9589], ["O", 0.0756, 0.9671, 0.0875], ["N", 0.1994, 0.1067, 0.2638], ["O", 0.4741, 0.927, 0.9334], ["O", 0.7535, 0.7947, 0.4995], ["Ti", 0.0025, 0.8098, 0.0822], ["Ga", 0.0246, 0.2194, 0.4915], ["Ti", 0.3874, 0.7751, 0.9002], ["Ga", 0.5263, 0.5647, 0.4257], ["Ga", 0.1298, 0.2643, 0.2621], ["Ga", 0.5259, 0.6414, 0.154], ["O", 0.8783, 0.8995, 0.7582], ["O", 0.0859, 0.1858, 0.6345], ["N", 0.6223, 0.8726, 0.6817], ["Ti", 0.8282, 0.0832, 0.3971], ["Ga", 0.3618, 0.0889, 0.2449], ["O", 0.4103, 0.4206, 0.7253], ["N", 0.4078, 0.4452, 0.3983], ["Ti", 0.6639, 0.5895, 0.8503], ["N", 0.9078, 0.6851, 0.6559], ["N", 0.1095, 0.6945, 0.1284], ["O", 0.773, 0.05, 0.5463], ["O", 0.8127, 0.5027, 0.837], ["Ga", 0.7998, 0.5654, 0.1958], ["Ti", 0.7614, 0.7798, 0.7176], ["O", 0.6674, 0.501, 0.4721], ["O", 0.6843, 0.9728, 0.3628], ["O", 0.4395, 0.61, 0.5664], ["Ti", 0.0196, 0.7869, 0.7334], ["O", 0.0746, 0.2762, 0.9152], ["O", 0.2397, 0.8419, 0.9316], ["Ti", 0.6331, 0.9658, 0.538], ["Ti", 0.4923, 0.9112, 0.1047], ["O", 0.443, 0.7523, 0.0641], ["O", 0.4695, 0.1604, 0.8158], ["O", 0.081, 0.8757, 0.3114], ["O", 0.9828, 0.1944, 0.2103], ["N", 0.1118, 0.3319, 0.4101]]}, "structure_after_r2scan": {"lattice_angstrom": [[11.319, 0.274, 0.089], [0.274, 11.005, 0.062], [0.089, 0.062, 11.401]], "sites_fractional": [["O", 0.5755, 0.4559, 0.9164], ["O", 0.7779, 0.6635, 0.3264], ["O", 0.36, 0.3391, 0.9509], ["O", 0.6718, 0.6337, 0.6952], ["Ti", 0.5275, 0.9814, 0.7781], ["Ti", 0.6669, 0.7974, 0.3471], ["Ga", 0.373, 0.1019, 0.5366], ["Ti", 0.7207, 0.3456, 0.507], ["O", 0.4558, 0.4873, 0.1413], ["O", 0.7598, 0.1575, 0.2383], ["N", 0.937, 0.4644, 0.1953], ["Ti", 0.8523, 0.3121, 0.1714], ["O", 0.0701, 0.8604, 0.5939], ["N", 0.6722, 0.5971, 0.0777], ["O", 0.3876, 0.2759, 0.2506], ["Ti", 0.0278, 0.1888, 0.7817], ["Ga", 0.0684, 0.4862, 0.4591], ["O", 0.8285, 0.9879, 0.0234], ["O", 0.0108, 0.7918, 0.9181], ["Ga", 0.4147, 0.4896, 0.8779], ["O", 0.5262, 0.857, 0.4607], ["Ga", 0.8697, 0.662, 0.4778], ["O", 0.6666, 0.0323, 0.841], ["Ti", 0.8212, 0.0243, 0.8627], ["O", 0.8875, 0.9632, 0.2538], ["O", 0.0036, 0.0601, 0.4215], ["Ga", 0.908, 0.5185, 0.6947], ["O", 0.3034, 0.6072, 0.9377], ["O", 0.464, 0.0811, 0.117], ["O", 0.5151, 0.0663, 0.6188], ["O", 0.1344, 0.6771, 0.7688], ["N", 0.6452, 0.8688, 0.1567], ["O", 0.8632, 0.7314, 0.1142], ["Ga", 0.4041, 0.806, 0.3669], ["O", 0.087, 0.0415, 0.8341], ["N", 0.3925, 0.2731, 0.5574], ["N", 0.0602, 0.5245, 0.9714], ["O", 0.6237, 0.2708, 0.411], ["O", 0.4425, 0.1042, 0.3893], ["Ti", 0.7592, 0.0071, 0.1724], ["Ti", 0.3313, 0.4391, 0.2345], ["Ti", 0.4966, 0.2691, 0.6898], ["O", 0.5751, 0.2545, 0.0284], ["Ti", 0.1473, 0.6661, 0.928], ["O", 0.2738, 0.1259, 0.9923], ["O", 0.2539, 0.7799, 0.4167], ["O", 0.871, 0.1666, 0.8095], ["O", 0.4133, 0.8541, 0.745], ["Ti", 0.9543, 0.4109, 0.9177], ["O", 0.0249, 0.6442, 0.4059], ["Ti", 0.4491, 0.1887, 0.9793], ["Ga", 0.6104, 0.4116, 0.0724], ["Ti", 0.0807, 0.5214, 0.1388], ["O", 0.6449, 0.3091, 0.6488], ["N", 0.7222, 0.7497, 0.8804], ["O", 0.2507, 0.0099, 0.5298], ["O", 0.2123, 0.5572, 0.2723], ["Ti", 0.1412, 0.9208, 0.4693], ["Ga", 0.1419, 0.715, 0.3011], ["O", 0.7077, 0.3959, 0.2019], ["Ti", 0.3449, 0.4602, 0.5663], ["Ti", 0.4666, 0.2796, 0.3958], ["O", 0.3901, 0.9123, 0.2405], ["Ga", 0.7206, 0.7629, 0.0406], ["O", 0.9017, 0.4887, 0.5314], ["N", 0.4867, 0.6485, 0.8228], ["O", 0.854, 0.2475, 0.4467], ["Ti", 0.5131, 0.7179, 0.679], ["O", 0.8526, 0.3199, 0.0158], ["N", 0.5251, 0.6879, 0.3139], ["N", 0.1923, 0.3734, 0.1438], ["Ti", 0.0608, 0.0355, 0.2389], ["Ga", 0.2115, 0.2869, 0.0033], ["O", 0.9913, 0.3864, 0.7563], ["O", 0.1968, 0.5018, 0.5646], ["Ga", 0.1779, 0.9993, 0.9589], ["O", 0.0753, 0.9702, 0.0859], ["N", 0.1989, 0.1081, 0.2598], ["O", 0.4753, 0.9314, 0.9366], ["O", 0.7499, 0.7938, 0.4934], ["Ti", 0.993, 0.8175, 0.074], ["Ga", 0.0185, 0.2198, 0.4863], ["Ti", 0.392, 0.7789, 0.9027], ["Ga", 0.5274, 0.5621, 0.4267], ["Ga", 0.1272, 0.2705, 0.2601], ["Ga", 0.5266, 0.6366, 0.1566], ["O", 0.8741, 0.9037, 0.7581], ["O", 0.0643, 0.1819, 0.6316], ["N", 0.6232, 0.8709, 0.6774], ["Ti", 0.829, 0.0809, 0.39], ["Ga", 0.3607, 0.0902, 0.2492], ["O", 0.4129, 0.4168, 0.7256], ["N", 0.4072, 0.4499, 0.3995], ["Ti", 0.6669, 0.5876, 0.8585], ["N", 0.9088, 0.6878, 0.6605], ["N", 0.1039, 0.7025, 0.1277], ["O", 0.7678, 0.0507, 0.5368], ["O", 0.8183, 0.505, 0.8403], ["Ga", 0.8023, 0.5734, 0.1882], ["Ti", 0.7621, 0.78, 0.7257], ["O", 0.6699, 0.4964, 0.473], ["O", 0.6905, 0.9716, 0.3545], ["O", 0.446, 0.6116, 0.5697], ["Ti", 0.018, 0.7907, 0.7298], ["O", 0.0761, 0.2762, 0.9218], ["O", 0.2405, 0.8406, 0.9326], ["Ti", 0.6367, 0.9596, 0.5342], ["Ti", 0.4906, 0.911, 0.1066], ["O", 0.4459, 0.7516, 0.0643], ["O", 0.4669, 0.1576, 0.8147], ["O", 0.0898, 0.88, 0.3138], ["O", 0.983, 0.199, 0.2117], ["N", 0.1065, 0.3317, 0.4084]]}, "run_times": ["r²SCAN and HSE06 on the channel's crystal in our DFT code (4 atoms): 11 s on 16 vCPUs (Intel Xeon).", "melt, quench and vibrations of the glass with PET-MAD, 6 runs (113 atoms): 3,117 to 3,287 s each on 4 vCPUs (AMD EPYC).", "r²SCAN relaxation of the glass in our DFT code, 6 runs (113 atoms): 217 to 838 s each on 16 vCPUs (AMD EPYC, Intel Xeon).", "levels of the glass in our DFT code, once with HSE06 and twice with dielectric-dependent PBE0, 6 runs (113 atoms): 338 to 875 s each on 16 vCPUs (AMD EPYC, Intel Xeon).", "melt and quench of the insulator on the channel with PET-MAD, 10 runs (295 atoms): 1,272 to 5,015 s each on 16 vCPUs (AMD EPYC).", "r²SCAN relaxation of the stack in our DFT code, 10 runs (385 atoms): 365 to 771 s each on 16 vCPUs (AMD EPYC, Intel Xeon)."]}